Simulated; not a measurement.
{"layers_of": "Me-amd", "formula": "C4H9N2", "series": "Only the coverage changes.", "abbreviations": {"Me-amd": "N,N'-dimethylacetamidinate, C4H9N2"}, "face": "CoSi₂(110)", "about": "Part of a network of reactions for the thermal atomic layer deposition of CoSi2 on itself. The slab was cut from the crystal at rev-vdW-DF2's lattice (a = 5.349 Å), and is 7.6 Å thick, with its lowest 60% of atoms held and Co and Si outermost. In rev-vdW-DF2 its surface energy is 16% above that of the lowest face that was tried, (111), at chemical potentials midway between those of the film's equilibria with its two neighbouring solids. In rev-vdW-DF2's tests of this slab with Cl, CO and an adatom, a finer k-mesh than the energies' moved an energy of adsorption by up to 0.03 eV (1.8%), a wider cell (where the site was the same) by 0.02 eV (1.3%), and more held layers by 0.03 eV (1.8%), where the percentages are of those energies' mean size.", "method": "Plane-wave PAW DFT in our DFT code. rev-vdW-DF2 made the structures and vibrations, from starts that learned potentials proposed, and r²SCAN+rVV10, optB88-vdW and RPBE are single points on those structures. optB88-vdW is close kin to rev-vdW-DF2, so their agreement shows little. RPBE has no dispersion, so it binds large fragments too weakly, to the slab and to each other. A star marks what is adsorbed. Energies are electronic, with no zero-point energy unless they say so. PET-MAD ran with D3 dispersion. The slab is Co40Si80, with its lowest 72 atoms held, in a cell of 1.62 nm² by 25 Å, with a dipole correction. Its k-mesh is 2×2 shifted for structures and 2×2 shifted for energies, which are extrapolated from a Gaussian smearing of 0.2 eV. Each energy had a search for lower electronic states. rev-vdW-DF2's also tested for a magnet, and the other methods have spin only where it found one. Each layer is the lowest that was found with every copy whole and touching the slab, and with no atom of the slab over about 1.8 Å from its site. It has to repeat with the cell, so an order that doesn't fit is missed. Copies may not come within bonding distance, of about 1.25 single bonds, except by metal, Si or B atoms, or as bare P. Nothing here tests a layer against breaking up, or against a compound of the film. The cell holds only a few copies, and some counts can't pack evenly in it. So where the binding jumps, and by how much, depends on the cell as well as on the ligand. ", "known_errors": ["Against 9 binding energies of H, O and small molecules on Ru, Rh and Ir, derived from measurements, the mean absolute error was 0.33 eV (29% of the mean size) in rev-vdW-DF2, 0.49 (43%) in r²SCAN+rVV10, 0.33 (29%) in optB88-vdW and 0.29 (25%) in RPBE. In rev-vdW-DF2, all of them were too strong. RPBE's error is mostly that of NH₃ and two alkanes, which it binds too weakly or not at all. In rev-vdW-DF2, 7 differences between them of over 0.2 eV (0.61 on average) were 25% off, and 100% had the right sign. So rev-vdW-DF2 missed our pass mark (0.2 eV and 25%, with differences under 50% off and 85% right in sign). Trends between faces are barely tested. No measured case had a halogen, a precursor or a large ligand, or was on Mo or a compound.", "Against the 7 densest layers seen in vacuum on Ru and Rh, the mean absolute error was 0.10 of a layer (17% of the mean size) in rev-vdW-DF2, 0.14 (23%) in r²SCAN+rVV10, 0.10 (17%) in optB88-vdW and 0.08 (14%) in RPBE. Ours end where one more molecule binds by under 30 kT, partly at assumed temperatures, and Cl's and Br's were 56% and 31% too dense in rev-vdW-DF2, though slow sticking may limit the measured ones. Against 2 measured falls of binding with coverage on Ru, the mean absolute error was 0.18 eV (41% of the mean size) in rev-vdW-DF2, 0.15 (34%) in r²SCAN+rVV10, 0.18 (40%) in optB88-vdW and 0.07 (16%) in RPBE. So rev-vdW-DF2 met our pass mark (20% in the layers, and 0.2 eV and 50% in the falls). No measured case was of a large ligand, or on Mo or a compound.", "For 42 random fragments and faces, a search twice as long from another seed differed by 0.010 eV a copy on average over 216 counts (4% of their mean change with coverage), and 0.24 at worst, where no atom of the slab had moved by over 0.8 Å. Where one had, it was 0.037 eV a copy on average over 69 counts (11% of their mean change with coverage), and 0.23 at worst.", "In 54 random cases with no spin in the narrower cells, VASP's r²SCAN+rVV10 gave the changes in a copy's mean energy with coverage within 0.011 eV of this program's on average (2.4% of their mean size), and 0.05 eV at worst."], "search": "At each count the learned potential PET-MAD began 64 to 96 relaxations, of ordered and random arrangements and of changes to the lowest. Another learned potential also ranked the lowest, with short anneals. DFT relaxed up to 5 of each count, and a lower one may exist.", "reaction": "4 CH4(g) + 2 NH3(g) → Me-amd* + 6.5 H2(g)", "how_to_read": "A further copy's energy is the mean for those added since the row before. Structures have z from the clean slab's highest atom, and leave out H. Distances between copies leave out H.", "clean_face_in_rev-vdW-DF2": {"sides_Å": [[13.1, 0.0], [-4.37, 12.35]], "repeats_of_its_smallest_cell": 8, "work_function_eV": 5.1, "highest_atoms_Å": "Co 7.64 6.18 -1.94; Co 1.09 6.18 -1.94; Co 5.46 3.09 -1.93; Co 9.83 0.00 -1.94; Co -1.09 3.09 -1.93; Co 3.28 0.00 -1.93; Co 3.28 9.26 -1.94; Co -3.28 9.26 -1.93; Si 9.84 6.94 -1.88; Si 3.29 6.94 -1.88; Si 7.66 3.85 -1.88; Si 12.02 0.76 -1.88; Si 1.10 3.85 -1.88; Si 5.47 0.76 -1.88; Si 5.47 10.03 -1.88; Si -1.08 10.03 -1.88; Si 7.63 8.50 -1.88; Si 1.08 8.50 -1.88; Si 5.45 5.41 -1.88; Si 9.81 2.32 -1.88; Si -1.10 5.41 -1.88; Si 3.26 2.33 -1.88; Si 3.26 11.59 -1.88; Si -3.29 11.59 -1.88; Co 6.55 9.26 0.00; Co 0.00 9.26 0.00; Co 4.37 6.18 0.00; Co 8.74 3.09 0.00; Co -2.18 6.18 0.00; Co 2.18 3.09 0.00; Co 6.55 0.00 0.00; Co 0.00 0.00 0.00; Si 6.56 6.94 -0.04; Si 0.01 6.94 -0.04; Si 4.38 3.86 -0.04; Si 8.75 0.76 -0.04; Si 10.93 3.85 -0.04; Si 2.19 0.77 -0.05; Si 2.20 10.03 -0.04; Si 8.75 10.03 -0.04; Si 8.72 5.41 -0.04; Si 2.17 5.42 -0.04; Si 6.54 2.32 -0.04; Si 6.54 11.59 -0.04; Si -0.01 2.32 -0.04; Si 0.00 11.58 -0.05; Si 4.35 8.50 -0.04; Si -2.20 8.50 -0.04"}, "layers": [{"copies": 1, "per_nm²": 0.6, "each_further_copy_eV": {"rev-vdW-DF2": 2.71, "r²SCAN+rVV10": 3.1, "optB88-vdW": 2.58, "RPBE": 4.71, "range": "2.13 eV, 65% of their mean size (0.52 eV without RPBE)", "signs": "agree"}, "in_rev-vdW-DF2": {"copies_by_their_bonds": {"N to 1 Co; N to 1 Si": 1}, "bonds_to_the_slab_Å": {"N–Co": "1.95", "N–Si": "1.83"}, "mean_bader_charge_e": -0.63, "work_function_eV": 4.18, "largest_move_of_a_slab_atom_Å": 0.23, "structure_Å": "C 3.72 0.96 2.43; N 2.47 0.52 1.81; C 1.45 0.09 2.61; C 1.72 -0.13 4.08; N 0.26 -0.12 2.07; C -0.87 -0.45 2.94"}}, {"copies": 2, "per_nm²": 1.2, "each_further_copy_eV": {"rev-vdW-DF2": 2.84, "r²SCAN+rVV10": 3.19, "optB88-vdW": 2.72, "RPBE": 4.89, "range": "2.17 eV, 64% of their mean size (0.47 eV without RPBE)", "signs": "agree"}, "mean_of_all_copies_eV": {"rev-vdW-DF2": 2.77, "r²SCAN+rVV10": 3.15, "optB88-vdW": 2.65, "RPBE": 4.8}, "in_rev-vdW-DF2": {"copies_by_their_bonds": {"N to 1 Co; N to 1 Si": 2}, "bonds_to_the_slab_Å": {"N–Co": "1.95", "N–Si": "1.84"}, "to_the_nearest_other_copy_Å": "5.51", "mean_bader_charge_e": -0.67, "work_function_eV": 3.52, "largest_move_of_a_slab_atom_Å": 0.24, "structure_Å": "C 1.33 11.88 2.94; N 2.45 12.22 2.07; C 3.64 12.42 2.60; C 3.93 12.19 4.06; N 4.65 12.86 1.80; C 5.90 13.31 2.42; C 5.23 6.65 2.94; N 4.10 6.31 2.07; C 2.91 6.10 2.60; C 2.63 6.33 4.06; N 1.90 5.67 1.80; C 0.65 5.22 2.42"}}, {"copies": 3, "per_nm²": 1.9, "each_further_copy_eV": {"rev-vdW-DF2": 2.93, "r²SCAN+rVV10": 3.36, "optB88-vdW": 2.76, "RPBE": 5.1, "range": "2.34 eV, 66% of their mean size (0.60 eV without RPBE)", "signs": "agree"}, "mean_of_all_copies_eV": {"rev-vdW-DF2": 2.82, "r²SCAN+rVV10": 3.22, "optB88-vdW": 2.69, "RPBE": 4.9}, "in_rev-vdW-DF2": {"copies_by_their_bonds": {"N to 1 Co; N to 1 Si": 3}, "bonds_to_the_slab_Å": {"N–Co": "1.96 to 1.97", "N–Si": "1.84 to 1.85"}, "to_the_nearest_other_copy_Å": "3.95 to 3.99", "mean_bader_charge_e": -0.7, "work_function_eV": 3.03, "largest_move_of_a_slab_atom_Å": 0.24, "structure_Å": "C 4.52 7.15 2.92; N 4.58 5.97 2.07; C 4.81 4.79 2.61; C 5.15 4.63 4.07; N 4.74 3.68 1.83; C 4.77 2.36 2.47; C 8.89 4.08 2.93; N 8.95 2.90 2.07; C 9.18 1.72 2.63; C 9.53 1.58 4.09; N 9.13 0.60 1.86; C 9.16 -0.71 2.52; C 9.12 8.53 2.50; N 9.11 9.84 1.85; C 9.18 10.96 2.62; C 9.53 10.81 4.08; N 8.96 12.14 2.07; C 8.92 13.32 2.93"}}, {"copies": 4, "per_nm²": 2.5, "each_further_copy_eV": {"rev-vdW-DF2": 2.96, "r²SCAN+rVV10": 3.39, "optB88-vdW": 2.78, "RPBE": 5.18, "range": "2.40 eV, 67% of their mean size (0.61 eV without RPBE)", "signs": "agree"}, "mean_of_all_copies_eV": {"rev-vdW-DF2": 2.86, "r²SCAN+rVV10": 3.26, "optB88-vdW": 2.71, "RPBE": 4.97}, "in_rev-vdW-DF2": {"copies_by_their_bonds": {"N to 1 Co; N to 1 Si": 4}, "bonds_to_the_slab_Å": {"N–Co": "1.97", "N–Si": "1.85"}, "to_the_nearest_other_copy_Å": "3.96", "mean_bader_charge_e": -0.73, "work_function_eV": 2.67, "largest_move_of_a_slab_atom_Å": 0.22, "structure_Å": "C 4.54 7.16 2.93; N 4.59 5.97 2.08; C 4.82 4.80 2.63; C 5.17 4.65 4.09; N 4.76 3.68 1.87; C 4.78 2.37 2.52; C 8.91 4.07 2.92; N 8.96 2.88 2.08; C 9.19 1.71 2.63; C 9.54 1.57 4.09; N 9.13 0.59 1.87; C 9.15 -0.72 2.52; C 9.15 8.54 2.52; N 9.12 9.85 1.87; C 9.19 10.97 2.63; C 9.54 10.83 4.09; N 8.95 12.15 2.08; C 8.91 13.34 2.93; C 0.17 10.25 2.93; N 0.22 9.06 2.08; C 0.45 7.89 2.63; C 0.80 7.74 4.09; N 0.39 6.76 1.87; C 0.41 5.46 2.52"}}, {"copies": 5, "per_nm²": 3.1, "each_further_copy_eV": {"rev-vdW-DF2": 3.77, "r²SCAN+rVV10": 3.99, "optB88-vdW": 3.64, "RPBE": 7.44, "range": "3.80 eV, 81% of their mean size (0.35 eV without RPBE)", "signs": "agree"}, "mean_of_all_copies_eV": {"rev-vdW-DF2": 3.04, "r²SCAN+rVV10": 3.41, "optB88-vdW": 2.9, "RPBE": 5.46}, "in_rev-vdW-DF2": {"copies_by_their_bonds": {"N to 1 Co; N to 1 Si": 5}, "bonds_to_the_slab_Å": {"N–Co": "1.97 to 2.00", "N–Si": "1.85 to 1.87"}, "to_the_nearest_other_copy_Å": "2.94 to 3.26", "mean_bader_charge_e": -0.75, "work_function_eV": 2.47, "largest_move_of_a_slab_atom_Å": 0.3, "structure_Å": "C 6.02 13.11 2.43; N 6.17 11.79 1.82; C 6.27 10.71 2.63; C 6.25 10.95 4.12; N 6.35 9.51 2.09; C 6.34 8.36 3.00; C -0.01 13.16 2.51; N -0.16 11.85 1.88; C -0.03 10.74 2.64; C 0.35 10.93 4.09; N -0.12 9.55 2.06; C -0.10 8.34 2.86; C 7.32 4.98 2.48; N 8.58 5.40 1.87; C 9.72 5.34 2.61; C 9.64 4.84 4.03; N 10.89 5.62 2.04; C 12.08 5.21 2.79; C -3.77 13.48 2.88; N -3.91 12.31 2.02; C -3.62 11.13 2.53; C -3.12 10.96 3.94; N -3.77 10.01 1.77; C -3.62 8.71 2.41; C 3.37 9.76 2.49; N 3.61 8.47 1.84; C 3.55 7.34 2.58; C 3.05 7.39 4.01; N 3.94 6.19 2.06; C 3.89 5.01 2.91"}}, {"copies": 6, "per_nm²": 3.7, "each_further_copy_eV": {"rev-vdW-DF2": 5.05, "r²SCAN+rVV10": 5.41, "optB88-vdW": 4.85, "RPBE": 8.27, "range": "3.42 eV, 58% of their mean size (0.56 eV without RPBE)", "signs": "agree"}, "mean_of_all_copies_eV": {"rev-vdW-DF2": 3.38, "r²SCAN+rVV10": 3.74, "optB88-vdW": 3.22, "RPBE": 5.93}, "in_rev-vdW-DF2": {"copies_by_their_bonds": {"N to 1 Co; N to 1 Si": 6}, "bonds_to_the_slab_Å": {"N–Co": "1.97 to 2.01", "N–Si": "1.87 to 1.89"}, "to_the_nearest_other_copy_Å": "2.94 to 3.06", "mean_bader_charge_e": -0.75, "work_function_eV": 2.23, "largest_move_of_a_slab_atom_Å": 0.31, "structure_Å": "C 5.46 9.88 2.77; N 6.66 9.56 2.04; C 7.84 9.61 2.63; C 8.00 9.58 4.14; N 8.95 9.64 1.86; C 10.24 9.74 2.54; C 1.09 3.70 2.77; N 2.30 3.38 2.04; C 3.47 3.43 2.63; C 3.63 3.40 4.14; N 4.59 3.47 1.86; C 5.87 3.57 2.54; C -0.97 0.46 2.90; N 0.20 0.22 2.07; C 1.38 0.38 2.65; C 1.49 0.55 4.15; N 2.49 0.40 1.86; C 3.81 0.34 2.47; C 9.94 2.68 2.64; N 10.86 3.60 1.98; C 11.21 4.69 2.69; C 11.34 4.58 4.19; N 11.41 5.83 2.06; C 11.97 6.90 2.88; C 3.40 6.64 2.90; N 4.57 6.40 2.07; C 5.75 6.56 2.65; C 5.85 6.73 4.15; N 6.86 6.58 1.86; C 8.18 6.51 2.47; C 3.23 13.08 2.88; N 2.68 12.01 2.06; C 2.47 10.87 2.69; C 2.61 10.76 4.19; N 2.13 9.77 1.98; C 1.20 8.86 2.64"}}, {"copies": 7, "per_nm²": 4.3, "each_further_copy_eV": {"rev-vdW-DF2": 7.22, "r²SCAN+rVV10": 7.4, "optB88-vdW": 7.22, "RPBE": 11.74, "range": "4.52 eV, 54% of their mean size (0.18 eV without RPBE)", "signs": "agree"}, "mean_of_all_copies_eV": {"rev-vdW-DF2": 3.92, "r²SCAN+rVV10": 4.26, "optB88-vdW": 3.79, "RPBE": 6.76}, "in_rev-vdW-DF2": {"copies_by_their_bonds": {"N to 1 Co; N to 1 Si": 6, "N to 1 Si (×2)": 1}, "bonds_to_the_slab_Å": {"N–Co": "1.96 to 2.15", "N–Si": "1.81 to 1.95"}, "to_the_nearest_other_copy_Å": "2.67 to 2.81", "mean_bader_charge_e": -0.8, "work_function_eV": 2.08, "largest_move_of_a_slab_atom_Å": 0.32, "structure_Å": "C -3.70 11.97 2.43; N -2.40 12.23 1.84; C -1.31 12.09 2.60; C -1.38 12.00 4.11; N -0.13 12.09 2.00; C 1.03 12.24 2.86; C 1.83 7.00 1.98; N 1.84 5.61 1.64; C 1.85 4.67 2.60; C 1.65 5.07 4.05; N 1.94 3.41 2.24; C 1.84 2.51 3.38; C 7.85 8.62 2.84; N 6.99 9.45 2.03; C 6.62 10.58 2.61; C 6.66 10.77 4.11; N 6.22 11.59 1.82; C 5.99 12.86 2.43; C 4.70 2.56 2.31; N 4.72 3.89 1.78; C 4.67 4.96 2.60; C 4.81 4.80 4.09; N 4.61 6.16 2.04; C 4.79 7.29 2.93; C 7.44 5.42 2.45; N 8.66 5.82 1.80; C 9.70 6.12 2.59; C 9.52 6.37 4.07; N 10.89 6.26 2.04; C 12.01 6.14 2.95; C 12.29 3.25 2.34; N 10.97 3.43 1.81; C 9.90 3.17 2.61; C 10.07 3.12 4.11; N 8.75 2.90 2.03; C 7.72 2.32 2.84; C 3.43 10.25 2.66; N 2.24 9.78 1.98; C 1.12 9.47 2.69; C 1.24 9.18 4.18; N -0.03 9.32 2.05; C -1.28 9.20 2.78"}}, {"copies": 8, "per_nm²": 4.9, "each_further_copy_eV": {"rev-vdW-DF2": 8.68, "r²SCAN+rVV10": 8.62, "optB88-vdW": 8.74, "RPBE": 12.63, "range": "4.01 eV, 41% of their mean size (0.12 eV without RPBE)", "signs": "agree"}, "mean_of_all_copies_eV": {"rev-vdW-DF2": 4.52, "r²SCAN+rVV10": 4.81, "optB88-vdW": 4.41, "RPBE": 7.5}, "in_rev-vdW-DF2": {"copies_by_their_bonds": {"N to 1 Co; N to 1 Si": 8}, "bonds_to_the_slab_Å": {"N–Co": "2.02 to 2.27", "N–Si": "1.83 to 1.84"}, "to_the_nearest_other_copy_Å": "2.72", "mean_bader_charge_e": -0.78, "work_function_eV": 1.88, "largest_move_of_a_slab_atom_Å": 0.3, "structure_Å": "C 11.66 2.53 2.18; N 11.24 3.81 1.73; C 11.12 4.84 2.57; C 11.36 4.70 4.07; N 10.86 6.02 2.06; C 10.60 7.05 3.04; C 9.38 -0.96 1.99; N 9.21 0.42 1.66; C 9.13 1.35 2.62; C 9.42 0.98 4.08; N 8.84 2.59 2.28; C 8.64 3.44 3.45; C 0.65 5.21 1.99; N 0.48 6.60 1.66; C 0.40 7.53 2.62; C 0.68 7.15 4.07; N 0.10 8.77 2.28; C -0.09 9.62 3.44; C 2.93 8.71 2.18; N 2.51 9.99 1.73; C 2.39 11.02 2.57; C 2.63 10.87 4.07; N 2.12 12.20 2.06; C 1.86 13.22 3.04; C -0.94 0.00 3.04; N 0.11 0.10 2.06; C 1.32 0.23 2.58; C 1.52 0.06 4.07; N 2.33 0.47 1.73; C 3.67 0.49 2.19; C 6.17 9.21 3.42; N 7.04 9.32 2.27; C 8.31 9.45 2.62; C 8.75 9.30 4.07; N 9.22 9.69 1.66; C 10.58 9.99 1.99; C 1.81 3.03 3.42; N 2.68 3.14 2.27; C 3.94 3.27 2.62; C 4.38 3.13 4.07; N 4.85 3.51 1.66; C 6.21 3.81 1.99; C 3.43 6.18 3.04; N 4.48 6.27 2.06; C 5.68 6.41 2.58; C 5.89 6.23 4.07; N 6.70 6.64 1.73; C 8.04 6.66 2.19"}}], "denser_layers": "The search stopped once further copies bound over 3.5 eV more weakly than a lone one on PET-MAD. Beyond 6 in the cell further copies bind over 3.5 eV more weakly than a lone one in rev-vdW-DF2, so those rows are forced packings. A real layer may saturate well before that.", "whether_the_methods_agree_on_further_copies": {"margin_eV": 0.05, "on_each_member's_sign": {"agree": 8, "disagree": 0}, "on_each_pair's_order": {"agree": 26, "disagree": 0, "too_close_to_tell": 2}}, "run_times": ["a search for a fragment's layers with the learned potential PET-MAD (240 atoms): 8,980 s on 16 vCPUs (Intel Xeon).", "anneals by molecular dynamics, and relaxations with a learned potential, and not DFT, 8 runs (135 to 240 atoms): 90 to 139 s each on one shared H100.", "relaxations with a learned potential, and not DFT, 8 runs (135 to 240 atoms): 2 to 10 s each on one shared H100.", "rev-vdW-DF2 relaxation of a slab in our DFT code, 33 runs (120 to 240 atoms): 55 to 1,162 s each on 16 vCPUs (AMD EPYC, Intel Xeon).", "rev-vdW-DF2 single point on a slab in our DFT code, with a search for lower electronic states, 10 runs (120 to 240 atoms): 35 to 1,354 s each on 16 vCPUs (AMD EPYC, Intel Xeon).", "r²SCAN+rVV10 single point on a slab in our DFT code, with a search for lower electronic states, 9 runs (120 to 240 atoms): 196 to 472 s each on 16 vCPUs (AMD EPYC, Intel Xeon).", "optB88-vdW single point on a slab in our DFT code, with a search for lower electronic states, 9 runs (120 to 240 atoms): 44 to 343 s each on 16 vCPUs (AMD EPYC, Intel Xeon).", "RPBE single point on a slab in our DFT code, with a search for lower electronic states, 9 runs (120 to 240 atoms): 41 to 111 s each on 16 vCPUs (AMD EPYC, Intel Xeon)."]}